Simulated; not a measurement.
{"formula": "La4Sb2N2S", "space_group": "C2/m", "property": "Bader charges", "method": {"name": "r²SCAN+rVV10, with Bader's analysis of the density", "program": "our DFT code", "known_error": "In our tests on over 100 crystals, our DFT code's and VASP's mean charges of an element differed by 0.01 e in the median, and by about 0.3 e at most, in perchlorates, where our DFT code's match a calculation with all the electrons."}, "notes": ["Sites are numbered by element in the order of the structure's list, and are given only where an element's atoms differ by 0.05 e or more.", "A Bader charge is not an oxidation state: in a salt it's usually smaller, and in an alloy it also counts how the atoms share the space.", "Our own script averages the atoms' charges, and gives any maximum of the density on a bond between two like atoms of a non-metal or metalloid to those atoms.", "Electrons between the atoms, as in an electride, count as an atom's unless the density has a maximum there.", "The values leave out spin–orbit coupling."], "caution": "The crystal's structure or ground state is in some doubt; see the notes after the results.", "values": {"mean_charges_e": {"La": 1.75, "Sb": -1.16, "N": -1.67, "S": -1.37}, "charges_of_unlike_sites_e": {"La1": 1.81, "La2": 1.7}, "mean_basin_volumes_Å3": {"La": 23.2, "Sb": 45.4, "N": 17.0, "S": 26.7}}, "structure": {"cell": {"a": 14.98, "b": 4.398, "c": 8.056, "beta": 112.95}, "sites": [["La", "4i", 0.2175, 0, 0.1474], ["La", "4i", 0.4792, 0, 0.2213], ["Sb", "4i", 0.1047, 0, 0.5513], ["N", "4i", 0.3268, 0, 0.005], ["S", "2a", 0, 0, 0]], "relaxed_in": "r²SCAN+rVV10", "starting_structure": "a calculated one from the Alexandria database"}, "ground_state": {"method": "r²SCAN+rVV10", "program": "our DFT code", "energy_above_hull_meV_per_atom": 26, "magnetic_order": "none"}, "notes_on_the_results": {"notes": ["The remaining notes are on the crystal's structure and ground state.", "The ground state's bands, in r²SCAN+rVV10, touch or overlap only slightly, and that functional can close a real gap."]}, "run_times": {"this_property": ["Our DFT code, r²SCAN+rVV10 single point with Bader charges (9 atoms, 432 k-points): 18 s on 16 vCPUs (AMD EPYC)."]}}